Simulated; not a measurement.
{"formula": "Ni2MnIn", "space_group": "Fm-3m", "property": "plasma frequency and Fermi velocity", "method": {"name": "r²SCAN", "program": "The DFT code and BoltzTraP2 26.3.1", "known_error": "In our tests on 28 metals, its plasma frequencies missed the measured ones by 13% in the median and were mostly too high, most of all in the magnets Fe and FeSn, at 1.7 and 2.6 times the measured."}, "notes": ["BoltzTraP2 interpolated the bands from 145 irreducible k-points. The sums over the Fermi surface are at 300 K, without spin–orbit coupling. The plasma frequency is Drude's, unscreened. All electrons are taken to have one mean free path λ, which isn't calculated. Correlations that make electrons heavier are left out.", "These are the figures of the magnetic order that is given, and can change much with that order.", "The remaining notes are on the crystal's structure and ground state.", "r²SCAN can give a metal moments that are too large, or that the real one lacks, and can choose the wrong order."], "caution": "The crystal's structure or ground state is in some doubt; see the notes after the results.", "values": {"plasma_frequency_eV": 6.69, "rms_fermi_velocity_1e5_m_per_s": 5.28, "resistivity_times_mean_free_path_1e-16_ohm_m2": 7.48, "spin_polarisation_of_current_percent": 58}, "structure": {"cell": {"a": 6.027}, "sites": [["Ni", "8c", 0.25, 0.25, 0.25], ["Mn", "4a", 0, 0, 0], ["In", "4b", 0.5, 0.5, 0.5]], "relaxed_in": "r²SCAN", "starting_structure": "a measured one from the Crystallography Open Database"}, "ground_state": {"method": "r²SCAN", "program": "dft", "energy_above_hull_meV_per_atom": 49, "magnetic_order": "ferromagnetic"}, "notes_on_the_results": {"notes": ["The mean plasma frequency is 5.96 eV for the majority spin and 3.05 eV for the minority spin, which add in squares. In these sums the two spins have 0.17 and 0.67 states per eV and atom, with root-mean-square velocities of 10.3 and 2.70 × 10⁵ m/s. With one relaxation time, the current's spin polarisation is 58%, in favour of the majority spin.", "The remaining notes are on the crystal's structure and ground state.", "Another structure of this formula, one built by analogy with a form of Ni₂MnGa, in space group I4/mmm, lies 5 meV per atom below the crystal."]}, "run_times": {"this_property": ["r²SCAN single point with band energies, 3 runs (4 atoms, 16×16×16 k-mesh, spin-polarised): from 13 s (bands at 56 k-points) to 23 s (bands at 320 k-points) on 4 vCPUs (AMD EPYC), summing to 51 s.", "BoltzTraP2, band interpolation and Boltzmann transport, 2 runs (4 atoms, 8 bands): 21 s (56 irreducible k-points) and 21 s (145 irreducible k-points) on 4 vCPUs (AMD EPYC).", "Together these used 6.2 vCPU-minutes."]}}